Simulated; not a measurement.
{"formula": "Ag5S", "space_group": "Cmmm", "property": "electric field gradients and quadrupole couplings", "method": {"name": "r²SCAN", "program": "dft", "known_error": "In our tests on 74 crystals, 83 quadrupole couplings of various elements lay typically 10% from the measured ones, and within 25% four times in five, though small ones can be far off."}, "notes": ["The gradients are for atoms at rest. Vzz is the tensor's principal value of largest size. A coupling is the size of eQVzz/h, for the isotope's tabulated quadrupole moment Q (Stone, IAEA, INDC(NDS)-0833, 2021). A site's number counts its element's sites in the structure's order."], "caution": "Some of these results are doubtful; see the notes after them.", "values": {"sites": {"Ag1": {"Vzz_1e21_V_per_m2": 2.32, "asymmetry": 0.12}, "Ag2": {"Vzz_1e21_V_per_m2": 1.49, "asymmetry": 0.19}, "Ag3": {"Vzz_1e21_V_per_m2": -1.26, "asymmetry": 0.14}, "S": {"Vzz_1e21_V_per_m2": -0.81, "asymmetry": 0.5, "Vzz_axis": "along c", "isotope": "33S", "quadrupole_coupling_size_MHz": 1.35, "highest_NQR_line_MHz": 0.705}}}, "structure": {"cell": {"a": 4.132, "b": 12.606, "c": 4.012}, "sites": [["Ag", "2a", 0, 0, 0], ["Ag", "4i", 0, 0.3305, 0], ["Ag", "4j", 0, 0.168, 0.5], ["S", "2c", 0.5, 0, 0.5]], "relaxed_in": "r²SCAN", "starting_structure": "a calculated one from the Alexandria database"}, "ground_state": {"method": "r²SCAN", "program": "dft", "energy_above_hull_meV_per_atom": 77, "magnetic_order": "none"}, "notes_on_the_results": {"notes": ["At S, a coarser mesh of k-points changes the gradient by 9%.", "By Löwdin's projections, S's p orbital along the axis of Vzz holds 1.64 electrons, and the two across it 1.63 each on average. These counts move charge from anions to cations, so they compare only between sites with like neighbours, and to about 0.03 electron. In our tests an imbalance of under 0.2 electron followed the gradient poorly.", "At Ag1, Ag2 and Ag3, a coarser mesh of k-points may change the gradient by up to a quarter, or by 0.04 × 10²¹ V/m² where it is small."]}, "run_times": {"this_property": ["r²SCAN single point with electric field gradients (6 atoms, 3,900 k-points): 12 s on 16 vCPUs (AMD EPYC).", "r²SCAN single point with electric field gradients (6 atoms, 1,872 k-points): 51 s on 4 vCPUs (Intel Xeon).", "r²SCAN single point (6 atoms, 864 k-points): 38 s on 4 vCPUs (Intel Xeon).", "Together these used 9.1 vCPU-minutes."]}}